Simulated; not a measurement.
{"formula": "LiTlO", "space_group": "Pmmn", "property": "orbital make-up of the electronic states", "method": {"name": "r²SCAN+rVV10, with Löwdin's projections of the states", "program": "our DFT code", "known_error": "In our tests on 61 crystals, our DFT code and VASP agreed within 0.05 eV on a centre and 1 point on a share nine times in ten, but another choice of orbitals often changes a share by 10 to 60% of itself, and typically moves a centre by 0.1 eV, or by 0.3 for an early metal's d and 0.7 for a metal's p."}, "notes": ["Our DFT code projects the states on free atoms' orbitals, made orthogonal by Löwdin's method, and our own script averages over energy, so counts and shares are approximate.", "A shell's centre is the mean energy of the middle 80% of its filled states, over all its element's atoms, and its marks are the means around their 10% and 90% points. Its count includes its share of the bonds, so a formally empty shell has one too.", "What a shell has below the lowest energy that is counted, as in the 2s bands of N, O and F, is left out, so its count can be short.", "Energies are from the valence-band top, and states are counted down to −12 eV, or −17 for Tl 6s. A shell may have gaps between its marks, so its centre is a mean and needn't be a level. Weight in a distant band can pull a mark far out, and the centre too.", "The shares of the highest filled and the lowest empty state are means over any states that are degenerate with them. Those within 0.3 eV can differ, since a flatter band nearby can outweigh that state.", "The rest of the states lies in shells that aren't named, such as most elements' outer s, or in no orbital, as between the atoms. Most metals' empty p shells aren't projected on, so their neighbours' counts and shares take in part of that weight.", "These states are calculated without spin–orbit coupling, which would split Tl 6p."], "caution": "The crystal's structure or ground state is in some doubt; see the notes after the results.", "values": {"filled_shells": {"Tl 6s": {"electrons_per_atom": 1.5, "centre_eV": -4.13, "lower_mark_eV": -6.3, "upper_mark_eV": -0.3}, "Tl 6p": {"electrons_per_atom": 1.0, "centre_eV": -2.68, "lower_mark_eV": -6.3, "upper_mark_eV": -0.6}, "O 2p": {"electrons_per_atom": 5.2, "centre_eV": -1.83, "lower_mark_eV": -4.1, "upper_mark_eV": -0.6}}, "shares_within_0.3_eV_of_the_valence_band_top_percent": {"O 2p": 59, "Tl 6s": 28, "Tl 6p": 9, "the rest": 4}, "shares_within_0.3_eV_of_the_conduction_band_bottom_percent": {"Tl 6p": 65, "O 2p": 27, "Tl 6s": 4, "the rest": 4}, "shares_of_the_highest_filled_state_percent": {"O 2p": 72, "Tl 6s": 23, "Tl 6p": 3, "the rest": 2}, "shares_of_the_lowest_empty_state_percent": {"Tl 6p": 70, "O 2p": 24, "Tl 6s": 2, "the rest": 5}}, "structure": {"origin_choice": 2, "cell": {"a": 3.31, "b": 3.521, "c": 8.375}, "sites": [["Li", "2a", 0.25, 0.25, 0.0258], ["Tl", "2a", 0.25, 0.25, 0.6812], ["O", "2b", 0.25, 0.75, 0.1155]], "relaxed_in": "r²SCAN+rVV10", "starting_structure": "a calculated one from the Open Quantum Materials Database"}, "ground_state": {"method": "r²SCAN+rVV10", "program": "our DFT code", "energy_above_hull_meV_per_atom": 20, "magnetic_order": "none"}, "notes_on_the_results": {"notes": ["The remaining notes are on the crystal's structure and ground state.", "At its size, the gap in r²SCAN+rVV10 is typically 20 to 40% too narrow, by our tests, and can be under half the real one."]}, "run_times": {"this_property": ["Our DFT code, r²SCAN+rVV10 single point with density of states (6 atoms, 168 k-points, 1,904-point k-mesh for the density of states): 5 s on 16 vCPUs (Intel Xeon)."]}}